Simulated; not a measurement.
{"formula": "Cu6AuAl", "space_group": "P-6m2", "property": "plasma frequency and Fermi velocity", "method": {"name": "r²SCAN", "program": "The DFT code and BoltzTraP2 26.3.1", "known_error": "In our tests on 28 metals, its plasma frequencies missed the measured ones by 13% in the median and were mostly too high, most of all in the magnets Fe and FeSn, at 1.7 and 2.6 times the measured."}, "notes": ["BoltzTraP2 interpolated the bands from 1040 irreducible k-points. The sums over the Fermi surface are at 300 K, without spin–orbit coupling. The plasma frequency is Drude's, unscreened. All electrons are taken to have one mean free path λ, which isn't calculated. Correlations that make electrons heavier are left out."], "structure": {"cell": {"a": 5.24, "c": 4.244}, "sites": [["Cu", "3j", 0.5005, 0.4995, 0], ["Cu", "3k", 0.8265, 0.1735, 0.5], ["Au", "1a", 0, 0, 0], ["Al", "1d", "1/3", "2/3", 0.5]], "relaxed_in": "r²SCAN", "starting_structure": "a calculated one from the Alexandria database"}, "values": {"plasma_frequency_eV": 6.7, "rms_fermi_velocity_1e5_m_per_s": 9.06, "resistivity_times_mean_free_path_1e-16_ohm_m2": 10.3, "lowest_plasma_frequency_eV": 6.2, "highest_plasma_frequency_eV": 7.59, "resistivity_times_mean_free_path_along_best_axis_1e-16_ohm_m2": 8.25, "resistivity_times_mean_free_path_along_worst_axis_1e-16_ohm_m2": 11.8}, "ground_state": {"method": "r²SCAN", "program": "dft", "energy_above_hull_meV_per_atom": 25, "magnetic_order": "none"}, "notes_on_the_results": {"notes": ["The plasma frequency is 6.20 eV in the ab plane and 7.59 along c, with a root mean square of 6.70. On their own k-mesh, these sums have 0.26 states per eV and atom at the Fermi level.", "The resistivity times λ is 11.8 × 10⁻¹⁶ Ω m² in the ab plane and 8.25 along c, with a harmonic mean of 10.3."]}, "run_times": {"this_property": ["r²SCAN single point with band energies, 2 runs (8 atoms, 576 k-points): 11 s (bands at 72 k-points) and 17 s (bands at 189 k-points) on 4 vCPUs (AMD EPYC).", "r²SCAN single point with band energies, 5 runs (8 atoms, 576 k-points): from 13 s (bands at 320 k-points) to 33 s (bands at 1,040 k-points) on 16 vCPUs, summing to 96 s.", "BoltzTraP2, band interpolation and Boltzmann transport, 4 runs (8 atoms, 5 bands): from 15 s (189 irreducible k-points) to 31 s (1,040 irreducible k-points) on 4 vCPUs (AMD EPYC), summing to 81 s.", "Together these used 33 vCPU-minutes."]}}